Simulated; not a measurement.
{"film": "amorphous In–Ga oxide (In:Ga = 3:1)", "defect": "an oxygen vacancy", "method": "Plane-wave PAW DFT in VASP 6.6.1, with the potentials In_d, Ga_d_GW, Zn, O and H, at 450 eV, in a periodic amorphous cell of about 72 metal atoms, made self-consistent at the one k-point (¼, ¼, ¼). Each run begins with a rough one in PBEsol, which in a charged cell gives a BRMIX warning, as it starts from neutral atoms. Every run is a single point at a structure that r²SCAN relaxed in our DFT code, in a cell that a learned potential had quenched. A defect's structure is a minimum from a search about one site. It needn't be the lowest there, nor its charge the stable one. The cell has one defect for about 100 O, and a uniform background cancels any charge. Its O are matched to the perfect film's by the least movement, which also names any vacant site, and a distance from the defect is from the nearest of that site and its H. The O K edge is the absorption of X-rays by one O's 1s electron, in the dipole approximation, as the mean of three polarisations. The cell is made self-consistent, without spin, with a whole 1s electron or half of one taken from that O and from the cell, in the meta-GGA r²SCAN or LAK. With that density held, the empty levels are found at four special k-points. A line's energy is its level, plus the cost in total energy of the whole hole in the same functional, plus one constant for each method, which puts crystalline ZnO's highest peak at 537.6 eV, the median of seven published spectra, which span 1.1 eV. Lines are Gaussians, 1 eV wide at half height, and there are no vibrations or excitations of a second electron. Everything is for 528 to 548 eV. The edge is where the cross-section first reaches 0.25 Mb, the mean energy is weighted by it, and a peak is a maximum that stands out by 3% of the highest. An initial-state shift is the depth of r²SCAN's 1s level with no hole, less the mean in the perfect cell. For that, the levels of the half of the atoms that lie furthest from the defect are aligned with the perfect cell's. The O is the hydroxyl's, or at a vacancy the one within 4 Å whose level the vacancy changes most, up or down. It's compared with the O at the same site of the perfect film. A film's spectrum would be the mean over all its O. The initial-state shifts aren't corrected for the charged defect's periodic images or background. In, Ga and Zn count as bonded to O within 2.65, 2.35 and 2.5 Å, and to H within 2.45, 2.2 and 2.25, and H to O within 1.3.", "film's_making": "The film is modelled by 8 cubic, periodic and stoichiometric cells of 180 atoms, with no surface and no hydrogen of their own. A learned potential cooled each from a melt, at 10 K/ps from 1,900 to 700 K, at no pressure. r²SCAN relaxed the cells to zero pressure, though a cube keeps a shear stress of about 1 GPa, and aged them: it put a vacancy (neutral, and +2) or a proton at each O, or a hydride beside each metal atom, relaxed, undid that and relaxed again, and kept any form that was over 0.04 eV lower with no O–O or metal–metal bond. A wider search can still find lower ones. A sputtered or ALD film isn't made so, and its structure may differ.", "known_errors": "At three sites in r²SCAN with a whole hole, a 3×3×3 mesh in place of the four k-points changed the cross-section by 1% on average, and moved the edge and peaks by at most 0.1 eV, though a faint peak can come or go. No larger cell was tried, and no second code has repeated a spectrum.", "lab_check": "Six measured peaks of crystalline β-Ga₂O₃, In₂O₃ and Mg(OH)₂ were compared with our nearest ones. On the scale that we had fixed beforehand, from the highest peaks of ZnO and MgO, r²SCAN's with a whole hole were 1.0 eV off on average, or 30% of the peaks' spacing, which misses our bar of 15%. That matched different peaks of MgO, so after seeing the spectra we set the scale here on ZnO alone. On it the miss is 0.5 eV (15%) with a whole hole in either functional, which is no fresh test. Half a hole does as well on the oxides, but gives no separate first peak in the hydroxide. The heights weren't checked, and we found no measured spectrum of a film like these or of a defect.", "series": "O K edges: oxygen vacancies in amorphous In–Ga oxide (In:Ga = 3:1)", "cell": {"name": "cell 2, site 76", "atoms_with_no_defect": "In54 Ga18 O108", "side_Å": 13.36, "film's_density_g/cm³": 6.51}, "charge": "+2", "metals_about_the_vacant_site_in_the_perfect_film": "In2Ga", "atoms_within_4_Å_of_the_defect_or_described_below,_by_their_numbers_in_this_cell,_xyz_in_Å": "the vacant site: 0.00 0.00 0.00; In 18: 1.88 -1.56 0.15; O 173: 2.13 0.04 -1.26; In 20: 1.71 1.89 0.02; O 73: 0.27 -2.58 -0.75; O 176: -1.63 0.22 -2.20; O 121: 2.34 0.25 1.45; O 177: 0.34 2.21 1.66; O 95: -2.76 0.50 0.91; Ga 56: -2.85 0.09 -0.89; O 134: -0.32 -0.21 3.08; In 17: -1.75 2.22 1.47; Ga 71: -1.50 -2.77 -1.26; O 151: -2.88 -1.77 -0.56; O 133: 1.07 2.80 -1.75; O 86: 1.25 -2.59 1.96; O 100: -1.50 3.13 -0.47; Ga 68: -0.21 -2.00 2.95; In 5: -0.83 2.07 -2.80; In 21: 1.44 0.97 3.23; O 152: -1.88 -2.47 2.32", "O": "atom 121", "is": "the most changed O within 4 Å", "neighbours_(and_how_many_O_each_metal_has)": "In at 2.12 Å (6 O), In at 2.17 Å (5 O), In at 2.26 Å (6 O), In at 2.27 Å (5 O)", "from_the_defect_Å": 2.76, "in_the_perfect_film": "In at 2.11 Å (5 O), In at 2.12 Å (6 O), In at 2.21 Å (6 O), In at 2.45 Å (6 O)", "moved_from_there_Å": 0.04, "initial-state_shift_in_r²SCAN_eV": 0.52, "of_which_the_change_from_the_perfect_film_eV": 0.35, "absorption_in_the_perfect_film": {"cross-section_in_Mb_at_every_0.5_eV_from_528_eV": {"r²SCAN, whole hole": "0.00 0.00 0.00 0.00 0.01 0.04 0.11 0.28 0.57 0.92 1.24 1.21 0.83 0.52 0.36 0.31 0.34 0.43 0.51 0.56 0.65 0.81 0.97 0.95 0.74 0.64 0.64 0.62 0.51 0.36 0.29 0.27 0.25 0.26 0.28 0.27 0.26 0.25 0.27 0.30 0.31", "r²SCAN, half a hole": "0.00 0.00 0.00 0.01 0.03 0.08 0.18 0.35 0.56 0.91 1.32 1.39 1.02 0.64 0.43 0.38 0.44 0.52 0.53 0.57 0.71 0.92 1.13 1.05 0.90 0.90 0.95 0.84 0.61 0.45 0.38 0.33 0.32 0.34 0.33 0.30 0.28 0.29 0.32 0.33 0.34", "LAK, whole hole": "0.00 0.00 0.00 0.00 0.01 0.05 0.13 0.31 0.61 0.95 1.21 1.13 0.78 0.48 0.34 0.30 0.34 0.42 0.49 0.54 0.63 0.79 0.95 0.92 0.71 0.62 0.62 0.60 0.49 0.35 0.29 0.27 0.25 0.26 0.27 0.27 0.26 0.25 0.27 0.29 0.30"}, "peaks_in_eV_(and_Mb)": {"r²SCAN, whole hole": "533.2 (1.28), 539.2 (1.00)", "r²SCAN, half a hole": "533.3 (1.42), 539.1 (1.13), 541.0 (0.95)", "LAK, whole hole": "533.1 (1.23), 539.2 (0.97)"}, "edge_eV": {"r²SCAN, whole hole": 531.44, "r²SCAN, half a hole": 531.21, "LAK, whole hole": 531.38}, "mean_energy_eV": {"r²SCAN, whole hole": 538.15, "r²SCAN, half a hole": 538.28, "LAK, whole hole": 538.13}}, "absorption_with_the_defect": {"cross-section_in_Mb_at_every_0.5_eV_from_528_eV": {"r²SCAN, whole hole": "0.00 0.00 0.00 0.00 0.00 0.01 0.08 0.31 0.75 1.09 1.23 1.12 0.83 0.57 0.39 0.30 0.32 0.38 0.43 0.47 0.53 0.66 0.83 0.90 0.81 0.73 0.69 0.62 0.52 0.41 0.33 0.29 0.27 0.27 0.30 0.31 0.30 0.30 0.32 0.32 0.32", "r²SCAN, half a hole": "0.00 0.00 0.00 0.00 0.01 0.05 0.17 0.42 0.72 1.07 1.36 1.34 1.03 0.69 0.47 0.40 0.43 0.45 0.50 0.53 0.58 0.73 0.93 0.99 0.92 0.93 0.93 0.85 0.66 0.49 0.40 0.35 0.33 0.35 0.37 0.35 0.34 0.36 0.35 0.35 0.35", "LAK, whole hole": "0.00 0.00 0.00 0.00 0.00 0.02 0.10 0.39 0.83 1.09 1.16 1.03 0.76 0.51 0.35 0.29 0.33 0.39 0.41 0.46 0.51 0.65 0.82 0.87 0.77 0.68 0.65 0.58 0.50 0.40 0.32 0.29 0.27 0.27 0.30 0.31 0.31 0.31 0.32 0.31 0.32"}, "peaks_in_eV_(and_Mb)": {"r²SCAN, whole hole": "533.0 (1.23), 539.5 (0.90)", "r²SCAN, half a hole": "533.2 (1.40), 539.3 (0.99)", "LAK, whole hole": "533.0 (1.16), 539.4 (0.88)"}, "edge_eV": {"r²SCAN, whole hole": 531.41, "r²SCAN, half a hole": 531.19, "LAK, whole hole": 531.32}, "mean_energy_eV": {"r²SCAN, whole hole": 538.24, "r²SCAN, half a hole": 538.3, "LAK, whole hole": 538.22}}, "change_from_the_perfect_film_eV": {"edge": {"r²SCAN, whole hole": -0.03, "r²SCAN, half a hole": -0.02, "LAK, whole hole": -0.06}, "mean energy": {"r²SCAN, whole hole": 0.08, "r²SCAN, half a hole": 0.03, "LAK, whole hole": 0.09}}, "run_times": ["r²SCAN ground state, with core levels and field gradients, in VASP, 2 runs (179 to 180 atoms): 739 to 782 s each on 16 vCPUs (AMD EPYC, Intel Xeon).", "r²SCAN single point with a core hole, and its absorption at that density, in VASP, 2 runs (179 to 180 atoms): 2,177 to 2,248 s each on 16 vCPUs (AMD EPYC, Intel Xeon).", "r²SCAN single point with half a core hole, and its absorption at that density, in VASP, 2 runs (179 to 180 atoms): 1,126 to 2,092 s each on 16 vCPUs (AMD EPYC, Intel Xeon).", "LAK single point with a core hole, and its absorption at that density, in VASP, 2 runs (179 to 180 atoms): 2,858 to 3,532 s each on 16 vCPUs (Intel Xeon).", "LAK ground state, with core levels and field gradients, in VASP, 2 runs (179 to 180 atoms): 894 to 1,140 s each on 16 vCPUs (AMD EPYC, Intel Xeon)."]}